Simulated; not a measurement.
{"formula": "BaLa2Cu6", "space_group": "P6/mmm", "property": "relaxed structure and formation energy", "method": {"name": "r²SCAN", "program": "dft", "known_error": "On alloys and other crystals with few anions or none in our tests, it missed measured formation enthalpies by 0.05 eV per atom and volumes by 1.5% on average. Its competing phases and elements may have used any of our builds. Put on one zero, their energies agreed within 0.13 meV per atom in nine of ten, but about one magnetic run in fifty ended in another state."}, "notes": ["A learned potential took the relaxation's first steps, and DFT finished it. No distortion of lower symmetry was looked for, except any that an order of spins or orbitals brings, so the crystal may be unstable against one.", "The hull is built from a list of measured and predicted phases of these elements, in the same method. Most of those were relaxed by a learned potential and then loosely by DFT, which in a few left the potential's cell as it was.", "In our tests the cohesive energies of 22 transition metals missed by 0.4 eV per atom on average, and a compound carries its elements' errors in proportion.", "The states at the Fermi level are averaged over about 0.1 eV.", "The formation energy is relative to bcc Ba, double hcp La and fcc Cu.", "Our list of phases has no other structure of this formula, so none was compared."], "values": {"formation_energy_eV_per_atom": -0.094, "energy_above_hull_meV_per_atom": 54, "cohesive_energy_eV_per_atom": 3.79, "band_gap_eV": 0.0, "states_at_fermi_level_per_eV_per_atom": 0.57, "unenhanced_sommerfeld_coefficient_mJ_per_K2_per_mol_of_atoms": 1.34, "density_g_per_cm3": 6.76, "volume_Å3_per_atom": 21.74, "magnetic_order": "none", "dimensions_of_bonding": 3, "is_polar": false, "nearest_neighbours_Å": {"Cu–Cu": 2.42, "La–Cu": 3.19, "Ba–Cu": 3.24}, "neighbours": {"Ba": "12 Cu at 3.24 Å", "La": "12 Cu at 3.19 Å and 2 La at 4.01 Å", "Cu": "3 Cu (1 at 2.42 and 2 at 2.54 Å), 4 La at 3.19 Å and 2 Ba at 3.24 Å"}, "lowest_mixture_of_other_formulas": [{"formula": "LaCu2", "space_group": "P6/mmm", "share_of_atoms": 0.444, "formation_energy_eV_per_atom": -0.195, "structure_is_from": "the Materials Project"}, {"formula": "LaCu5", "space_group": "P6/mmm", "share_of_atoms": 0.444, "formation_energy_eV_per_atom": -0.137, "structure_is_from": "the Materials Project"}, {"formula": "Ba", "share_of_atoms": 0.111}], "energy_above_that_mixture_meV_per_atom": 54}, "structure": {"cell": {"a": 7.505, "c": 4.012}, "sites": [["Ba", "1a", 0, 0, 0], ["La", "2c", "1/3", "2/3", 0], ["Cu", "6k", 0.339, 0, 0.5]], "relaxed_in": "r²SCAN", "before_relaxation": {"source": "a guess, made by putting other elements into a known structure and scaling its cell", "space_group": "P6/mmm", "cell": {"a": 7.544, "c": 4}, "sites": [["Ba", "1a", 0, 0, 0], ["La", "2c", "1/3", "2/3", 0], ["Cu", "6k", 0.3355, 0, 0.5]]}}, "notes_on_the_results": {"notes": ["No lower state came from starting with parallel or opposed spins."]}, "run_times": {"relaxation_and_ground_state": ["The learned potential PET-MAD, first guess at the structure, which DFT may not use (9 atoms): 15 s on 4 vCPUs (AMD EPYC).", "r²SCAN single point, 9 runs (9 atoms): from 8 s (225 k-points, light settings) to 20 s (637 k-points) on 4 vCPUs (Intel Xeon), summing to 1.9 min.", "r²SCAN single point, 3 runs (18 atoms, spin-polarised, light settings): from 11 s (5×5×5 k-mesh) to 23 s (162 k-points) on 16 vCPUs, summing to 49 s.", "r²SCAN relaxation (9 atoms, 225 k-points, 5 steps): 21 s on 4 vCPUs (Intel Xeon).", "r²SCAN relaxation (9 atoms, 637 k-points, 5 steps): 11 s on 16 vCPUs (AMD EPYC).", "r²SCAN single point with band energies (9 atoms, 270 k-points, bands at 120 k-points): 11 s on 16 vCPUs (AMD EPYC).", "Together these used 29 vCPU-minutes."]}}